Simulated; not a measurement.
{"material": "amorphous Hf₇₈Si₂₂ oxide", "nominal_atomic_percent": {"Hf": 26.0, "O": 66.67, "Si": 7.33}, "how_its_cells_were_made": "The learned potential PET-MAD-S 1.6 cooled 6 melts of about 100 atoms (starting temperature 4200 to 4500 K) at 93 to 99 K/ps, with its pressure corrected to DFT's, to 45% of their starting temperature, and then to 300 K in a few ps. VASP, in r²SCAN+rVV10 without spin, then relaxed each glass's atoms and volume at 0 K. Springs kept the hot anions from pairing. So fast a quench leaves more disorder than a real glass has, and the composition may really crystallise or unmix.", "cell": "Number 3 of 6. One cell's values scatter about the glass's.", "atoms_in_the_cell": {"Hf": 26, "O": 66, "Si": 7}, "structure": {"method": "A learned potential's quench, last relaxed in r²SCAN+rVV10 by our DFT code.", "cubic_cell_side_angstrom": 10.838, "positions_angstrom": {"Hf": [[6.68, 6.9, 4.43], [9.28, 7.29, 9.37], [7.79, 9.0, 6.89], [0.95, 2.93, 5.03], [5.72, 4.04, 4.89], [8.61, 0.55, 4.69], [2.73, 0.74, 3.3], [0.52, 10.79, 6.46], [9.71, 2.8, 7.63], [3.72, 5.85, 0.38], [1.54, 3.76, 1.69], [4.92, 9.59, 5.09], [4.39, 7.21, 7.51], [9.61, 7.85, 3.39], [7.11, 5.48, 1.48], [0.95, 7.56, 1.15], [5.97, 1.42, 7.44], [4.33, 2.78, 10.01], [0.93, 0.09, 9.85], [9.11, 5.78, 6.38], [9.01, 2.47, 0.77], [10.42, 10.51, 1.91], [6.9, 4.74, 9.24], [8.52, 0.35, 9.12], [4.67, 8.52, 1.81], [1.31, 5.85, 8.63]], "O": [[4.8, 1.53, 0.68], [1.46, 0.37, 1.87], [9.38, 1.31, 2.55], [5.55, 9.88, 0.75], [1.69, 0.87, 4.95], [8.4, 7.74, 5.22], [10.76, 3.32, 0.76], [2.55, 6.26, 7.0], [8.57, 4.33, 2.55], [10.55, 6.61, 7.7], [9.38, 10.12, 6.29], [5.31, 4.62, 10.66], [3.06, 3.81, 0.4], [9.85, 5.98, 4.43], [8.12, 7.13, 7.71], [3.08, 6.43, 9.47], [5.42, 6.85, 1.1], [9.39, 9.87, 3.63], [3.22, 3.59, 8.44], [1.98, 5.7, 1.53], [9.02, 9.19, 9.05], [5.13, 2.98, 3.27], [4.44, 0.0, 6.64], [8.52, 4.46, 7.94], [5.2, 2.73, 6.22], [7.29, 5.2, 5.52], [9.2, 2.36, 9.54], [0.21, 3.94, 3.4], [10.49, 0.48, 8.31], [7.85, 7.06, 2.71], [3.45, 8.38, 5.76], [0.27, 6.69, 10.18], [5.57, 8.36, 3.58], [7.35, 0.86, 10.7], [0.63, 3.97, 8.76], [1.04, 9.11, 5.55], [1.97, 1.82, 9.77], [7.61, 3.84, 0.31], [5.94, 8.06, 6.25], [4.41, 0.86, 8.88], [4.21, 8.93, 8.5], [2.09, 10.46, 8.05], [2.3, 2.66, 3.21], [6.01, 5.38, 3.22], [3.02, 7.83, 1.08], [6.06, 2.88, 8.86], [4.54, 5.72, 5.47], [1.19, 2.17, 7.14], [6.72, 0.89, 2.27], [6.91, 10.4, 8.11], [3.16, 9.43, 3.6], [10.35, 4.1, 6.14], [9.88, 8.59, 1.42], [1.11, 9.28, 10.82], [4.77, 0.5, 3.86], [7.13, 2.03, 4.51], [6.94, 10.3, 5.35], [7.88, 6.28, 10.42], [0.9, 8.37, 3.15], [10.36, 6.22, 2.07], [10.15, 1.57, 5.57], [10.0, 0.43, 0.08], [2.23, 6.72, 4.39], [5.66, 5.94, 8.27], [8.05, 1.64, 7.34], [2.37, 4.22, 5.4]], "Si": [[6.07, 0.56, 0.8], [2.89, 5.72, 5.48], [1.81, 2.84, 8.49], [5.93, 1.62, 3.47], [9.9, 5.04, 3.09], [3.74, 10.42, 8.08], [2.1, 8.39, 4.51]]}}, "density": {"method": "The volume that VASP's r²SCAN+rVV10 gave after the learned potential's quench.", "known_error": "It was 4% from the measured density (root mean square) in 45 oxide glasses and dense films.", "g_per_cm3": 7.69}, "thermal_conductivity": {"method": "Calculated by the harmonic theory of Allen and Feldman, in r²SCAN+rVV10 without spin, by our plane-wave PAW DFT code. That relaxed the cell's atoms again at its volume, to 0.003 eV/Å, and found its force constants by perturbation theory, at 500 eV and Γ. They were interpolated to 4×4×4 wavevectors, with the long-ranged forces of the Born charges. A mode's diffusivity sums its couplings to the others by the heat flux, and we gave that sum's delta function a Gaussian's standard deviation of 1.2 meV, which is four spacings of the lower half of the modes. The modes have Bose–Einstein statistics, and the structure is frozen at every temperature. Anharmonicity, the long free paths of sound waves, any electrons' heat and a film's interfaces are left out.", "known_error": "It usually reads low, and it failed its check on films. For about 55 bulk oxide glasses at room temperature, it gave a median 0.8 of the measured value, and 0.65 to 1.1 for eight in ten. About a quarter of those were measured as diffusivities, which we multiplied by our own heat capacities. For 19 oxide and nitride films the median was 0.8 too, but that range was 0.5 to 1.6, and it predicted the changes between one laboratory's films no better than assuming none. In–Zn and In–Ga–Zn oxides read 0.45 to 0.75, and no oxide of Hf or Zr could be checked. Other temperatures are nearly unchecked, and the cold values can be much lower still, as Si₃N₄'s was at 100 K.", "at_300_k_w_per_m_k": 0.707, "along_x_y_and_z_at_300_k_w_per_m_k": [0.691, 0.733, 0.697], "by_temperature_w_per_m_k": {"100 K": 0.359, "150 K": 0.487, "200 K": 0.584, "250 K": 0.655, "300 K": 0.707, "400 K": 0.774, "500 K": 0.813, "600 K": 0.836}}, "dielectric_response": {"method": "Perturbation theory in r²SCAN+rVV10 by our DFT code, on a shifted 2×2×2 mesh, with the ions' part from the harmonic modes at Γ. One soft mode can dominate that part in a cell.", "known_error": "These weren't themselves checked against measurements. In 356 oxide cells both constants were a median 2% above those of a method in VASP, whose static constant erred by about 25% against measured oxides. That one was 1.6 to 1.8 times too high for five of nine films with much La or Zr, and only 0.4 to 0.6 of the four highest measured constants, those of Nb₂O₅, SrTa₂O₆, LaLuO₃ and a bismuth borate.", "electronic_dielectric_constant": 3.82, "static_dielectric_constant": 20.4, "mean_born_charges_e": {"Hf": 4.85, "O": -2.29, "Si": 3.56}}, "run_times": ["r²SCAN+rVV10 relaxation, perturbation theory with a field and Allen–Feldman sums in our DFT code (99 atoms): 890 s on 16 vCPUs (AMD EPYC)."]}